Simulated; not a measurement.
{"title": "On amorphous HfO₂ with 6.7 F per nm², Ga(NMe₂)₃ hands one NMe₂ to one Hf atom, and leaves with one of the surface's halogen atoms", "sort": "barrier of a ligand exchange", "process": "A model of a step in thermal atomic layer etching. Materials and reagents are varied systematically, so this pair needn't be a known or workable etch.", "equation": "F* + Ga(NMe₂)₃ → NMe₂* + GaF(NMe₂)₂", "notation": "A star marks what is bound to the surface. Each gas is the one written molecule, though some would condense or form dimers, as those of Al and Ga do strongly. NMe₂ is dimethylamide.", "surface": "amorphous HfO₂ with 6.7 F per nm². The reacting atom is one of the top Hf atoms, chosen for its bonds to F. It starts with 5 F and 1 O as neighbours, of which 1 F is terminal. Only paths that hand the ligand to that atom were searched. A deeper search found a form 0.21 eV lower in r²SCAN+rVV10, from which no path was sought.", "series": [{"series": "On fluorides and fluorinated surfaces, Ga(NMe₂)₃ hands one NMe₂ to a metal atom, and leaves with one of the surface's halogen atoms", "what_changes": "the surface", "here": "amorphous HfO₂ with 6.7 F per nm²"}, {"series": "On amorphous HfO₂ with 6.7 F per nm², GaL₃ hands one L to one Hf atom, and leaves with one of the surface's halogen atoms", "what_changes": "the ligand L", "here": "NMe₂"}], "method": {"slab": "The slab was cut from a glass that the learned potential PET-MAD-S 1.6 quenched from the melt, and that r²SCAN+rVV10 relaxed to zero stress. Its lower part is held, and carries three split water molecules. That potential placed the water, and annealed the slab, and r²SCAN+rVV10 then chose among several forms. The top's F atoms took the places of the hydroxyls from four split water molecules. For this record DFT relaxed all but the 49 held atoms of the slab's 97 (Hf₂₈H₆O₅₅F₈), in a periodic cell of 11.05 by 10.82 Å at 92° (1.19 nm²) that is 30 Å high.", "dft": "Plane-wave PAW DFT, with a cutoff of 570 eV (around which the plane waves fade out), the Γ point alone, Gaussian smearing of 0.02 eV and a dipole correction. Each gas is one molecule in a box, at the same cutoff. Structures were converged on r²SCAN+rVV10's own forces, to 0.03 eV/Å unless a doubt says otherwise, by our optimiser, in which a learned potential only chooses the next point. Each energy is then a single point with a search for lower electronic states, magnetic ones included. The values in HSE06-D3(BJ), rev-vdW-DF2, RPBE and ωB97M-V are such single points on r²SCAN+rVV10's structures, and not those methods' own minima or saddles. RPBE has no dispersion term, so can put a state that dispersion binds, as it does a large adsorbed molecule, far too high.", "search": "Paths were searched with the potential PET-MAD (PET-MAD-S 1.6, learned from r²SCAN without spin), with D3(BJ) added. From 33 choices of reacting atoms it relaxed 294 poses with the bonds half made, tried to climb from 62 of them to saddles, and drove the bonds from 20 other starts, and found 24 paths, repeats included. The choices were of these sorts: Ga goes to a terminal F of the same Hf atom; Ga goes to a bridging F of the same Hf atom; Ga goes to a bridging F that isn't bonded to that Hf atom. 4 of the lowest paths were then tried in DFT. The record gives one that runs downhill from the gas if there is one, and otherwise the lowest, preferring those without side reactions. Each saddle has a negative curvature in DFT, and was followed down on both sides. A lower path, or another reaction altogether, may exist. Any barrier between the gas and the path's start wasn't searched for in DFT. Where a path's products lie above its saddle, it was ranked mostly by their energy in the potential. The potential also searched for deeper bound states, from about 30 starts in which the ligand had already passed. In r²SCAN+rVV10, none had a rise to the products over 0.1 eV above the path's largest.", "zero_point_terms": "They are harmonic, from the vibrations of 19 atoms at and around the reacting bonds, with all the others held. None is given for a value whose free molecule isn't wholly among those atoms.", "warnings": "The optimiser's points go through the program's interface for dynamics, which can warn of a trajectory's energy whenever the search jumps to an unrelated structure. A real change of electronic state at a given structure shows against its single point, and is then listed as a doubt."}, "known_errors": ["This sort missed our check against the temperatures at which chlorosilanes begin to exchange Cl for F on fluoride powders, which tests only an order. Over 14 cases, the path's highest point over the free reagent in r²SCAN+rVV10 put 16 of 22 like pairs (73%) in the measured order, where the mark was 75% and chance gives 50%. No other reagent or sort of surface was tested. Si(CH₃)₄, which doesn't react, lay above SiCl₄ on 5 of the 5 fluorides that have both values, where the mark was 5 of 6. No single step's measured barrier was found.", "A search with twice the effort and another seed led DFT to a highest saddle or a product over 0.1 eV lower in 8 of 28 repeated cases (by up to 1.19 eV), and to another sort of outcome in 3. On bare oxides alone, it found a lower one in 4 of 7. A finer k-mesh changed 14 cases' energies by 0.003 eV on average (0.4% of their mean size), and by at most 0.01.", "Molecules and crystals passed our check of the changes between like cases, against measured or tabulated enthalpies, which include the vibrations that these energies lack. r²SCAN+rVV10's mean errors, with their shares of the enthalpies' mean size, were 0.17 eV (5%) for 19 sublimations of halides, 0.10 eV (9%) for 13 gaseous dimers and adducts, 0.31 eV (33%) for 9 gas reactions that each exchange two to four F for Cl (half of it from InF₃ alone) and 0.33 eV (35%) for 4 reactions that form gaseous acetylacetonates. In the first two groups its values mostly lie above the enthalpies. On r²SCAN+rVV10's structures the four shares were 4, 8, 50 and 52% in HSE06-D3(BJ); 11, 10, 39 and 46% in rev-vdW-DF2; 43, 42, 41 and 53% in RPBE; 4, 5, 35 and 24% in ωB97M-V.", "Energies are electronic ones, extrapolated to no smearing, with no zero-point, thermal or entropy terms and no spin–orbit coupling. They hold for this slab and coverage, and the slab's size wasn't varied for this case."], "doubts": ["This is one patch of 1.2 nm² of one glass, whose sites differ from each other and from other patches'.", "Some of these results are doubtful; see the notes after them."], "reacting_bonds": {"site_and_mechanism": "Ga goes to a terminal F of the same Hf atom", "bonds_to_form": ["N99–Hf55", "Ga98–F97"], "bonds_to_break": ["Ga98–N99"], "bonds_free_to_break_or_stay": ["F97–Hf55"]}, "outcome": "One saddle was found on the path. The step's largest rise is from the adsorbed complex to the products apart.", "values": [{"quantity": "barrier", "definition": "The energy of the saddle less that of the adsorbed complex. The path itself starts 0.95 eV above the latter, and no barrier between those two was calculated.", "eV": {"r²SCAN+rVV10": 1.87, "HSE06-D3(BJ)": 1.93, "rev-vdW-DF2": 1.75, "RPBE": 1.45, "ωB97M-V": 1.96}, "agreement": "The slab's 4 methods with dispersion span 0.21 eV, or 11% of r²SCAN+rVV10's value.", "zero_point_term_to_add_eV": {"r²SCAN+rVV10": -0.05}}, {"quantity": "saddle's energy from the gas", "definition": "The energy of the saddle less that of the reactants apart. It's negative where the saddle lies below the gas's level.", "eV": {"r²SCAN+rVV10": -0.64, "HSE06-D3(BJ)": -0.51, "rev-vdW-DF2": -0.27, "RPBE": 1.15, "ωB97M-V": -0.6}, "agreement": "The slab's 4 methods with dispersion agree on the sign, and span 0.37 eV, or 58% of r²SCAN+rVV10's value. RPBE, without dispersion, has the opposite sign to r²SCAN+rVV10."}, {"quantity": "reverse barrier", "definition": "The energy of the saddle less that of the path's end.", "eV": {"r²SCAN+rVV10": 0.46, "HSE06-D3(BJ)": 0.58, "rev-vdW-DF2": 0.47, "RPBE": 0.67, "ωB97M-V": 0.48}, "agreement": "The slab's 4 methods with dispersion span 0.12 eV, or 26% of r²SCAN+rVV10's value.", "zero_point_term_to_add_eV": {"r²SCAN+rVV10": 0.02}}, {"quantity": "largest rise", "definition": "Each method's own largest rise from one state to a later one, between the reactants and the products, among the states that it calculated. In r²SCAN+rVV10 it's from the adsorbed complex to the products apart.", "eV": {"r²SCAN+rVV10": 2.86, "HSE06-D3(BJ)": 2.74, "rev-vdW-DF2": 2.36, "RPBE": 1.45, "ωB97M-V": 2.92}, "agreement": "The slab's 4 methods with dispersion span 0.56 eV, or 20% of r²SCAN+rVV10's value."}, {"quantity": "adsorption energy", "definition": "The energy of the adsorbed complex less that of the reactants apart. It's negative where the gas binds. That state is a chemically bound adduct, with Ga98–F95 formed. Only places near the reacting sites were searched.", "eV": {"r²SCAN+rVV10": -2.51, "HSE06-D3(BJ)": -2.43, "rev-vdW-DF2": -2.01, "RPBE": -0.3, "ωB97M-V": -2.56}, "agreement": "The slab's 4 methods with dispersion agree on the sign, and span 0.55 eV, or 22% of r²SCAN+rVV10's value. RPBE, without dispersion, has the same sign as r²SCAN+rVV10."}, {"quantity": "reaction energy", "definition": "The energy of the products apart less that of the reactants apart. It's negative where the step releases energy. The surface after was relaxed from this path's end, and may not be in its lowest form.", "eV": {"r²SCAN+rVV10": 0.35, "HSE06-D3(BJ)": 0.31, "rev-vdW-DF2": 0.35, "RPBE": 0.41, "ωB97M-V": 0.35}, "agreement": "The slab's 4 methods with dispersion agree on the sign, and span 0.04 eV, or 11% of r²SCAN+rVV10's value. RPBE, without dispersion, has the same sign as r²SCAN+rVV10."}, {"quantity": "reaction energy before anything leaves", "definition": "The energy of the path's end less that of the reactants apart.", "eV": {"r²SCAN+rVV10": -1.09, "HSE06-D3(BJ)": -1.09, "rev-vdW-DF2": -0.74, "RPBE": 0.48, "ωB97M-V": -1.09}, "agreement": "The slab's 4 methods with dispersion agree on the sign, and span 0.35 eV, or 32% of r²SCAN+rVV10's value. RPBE, without dispersion, has the opposite sign to r²SCAN+rVV10."}, {"quantity": "desorption energy of what leaves", "definition": "The energy of the products apart less that of the path's end. It includes the surface's relaxation afterwards, and no barrier to it was searched for.", "eV": {"r²SCAN+rVV10": 1.44, "HSE06-D3(BJ)": 1.4, "rev-vdW-DF2": 1.08, "RPBE": -0.06, "ωB97M-V": 1.44}, "agreement": "The slab's 4 methods with dispersion agree on the sign, and span 0.36 eV, or 25% of r²SCAN+rVV10's value. RPBE, without dispersion, has the opposite sign to r²SCAN+rVV10."}, {"quantity": "reaction energy once the surface has settled", "definition": "The same equation's energy, with the surface after in the lowest form that a separate search found for the ligand on that atom. It was relaxed by DFT, at a cutoff of 570 eV throughout, and no path to it was calculated. This record's doubts don't cover that form. It counts from the lower form of the starting surface, and not from the path's own. Any moves count from a rebuilt surface, 0.21 eV below the prepared one in r²SCAN+rVV10, in which the Hf atom has 5 F and 1 O as neighbours. An O and an F beside that atom have traded sites.", "eV": {"r²SCAN+rVV10": -0.09, "rev-vdW-DF2": -0.07, "RPBE": 0.29, "HSE06-D3(BJ)": -0.16, "ωB97M-V": -0.12}, "agreement": "The slab's 4 methods with dispersion agree on the sign, and span 0.09 eV. RPBE, without dispersion, has the opposite sign to r²SCAN+rVV10."}], "rate_constants": {"about": "log₁₀ of rates in s⁻¹ over one saddle at one site, by harmonic transition-state theory. Each takes its method's energies, and r²SCAN+rVV10's quantum vibrations of the atoms that the zero-point terms cover, with those under 50 cm⁻¹ raised to that. The spread is that of the methods with dispersion. It isn't the whole error, since tunnelling, other paths, anharmonic motion and the other atoms' entropy are left out. None is given where a barrier is too low for the theory, or from a molecule that the method binds by under 3kT. They haven't been checked against measurements, and aren't rates of growth or etching.", "tables": [{"of": "From the adsorbed complex over the saddle. The molecule can desorb instead, so this doesn't rank gases by how readily they react. The products lie above this saddle, so the whole step can be far slower.", "rates": [{"celsius": 150, "log10_per_second": {"r²SCAN+rVV10": -8.7, "HSE06-D3(BJ)": -9.3, "rev-vdW-DF2": -7.2, "RPBE": -3.7, "ωB97M-V": -9.7}, "spread_in_decades": 2.5}, {"celsius": 250, "log10_per_second": {"r²SCAN+rVV10": -4.5, "HSE06-D3(BJ)": -5.0, "rev-vdW-DF2": -3.3, "RPBE": -0.4, "ωB97M-V": -5.3}, "spread_in_decades": 2.0}, {"celsius": 350, "log10_per_second": {"r²SCAN+rVV10": -1.6, "HSE06-D3(BJ)": -2.0, "rev-vdW-DF2": -0.6, "RPBE": 1.8, "ωB97M-V": -2.3}, "spread_in_decades": 1.7}]}, {"of": "Backwards from the path's end over the saddle. The molecule can desorb instead, so this doesn't rank gases by how readily they react.", "rates": [{"celsius": 150, "log10_per_second": {"r²SCAN+rVV10": 6.3, "HSE06-D3(BJ)": 4.8, "rev-vdW-DF2": 6.1, "RPBE": null, "ωB97M-V": 6.0}, "spread_in_decades": 1.5}, {"celsius": 250, "log10_per_second": {"r²SCAN+rVV10": 7.4, "HSE06-D3(BJ)": 6.1, "rev-vdW-DF2": 7.2, "RPBE": null, "ωB97M-V": 7.1}, "spread_in_decades": 1.3}, {"celsius": 350, "log10_per_second": {"r²SCAN+rVV10": 8.1, "HSE06-D3(BJ)": 7.1, "rev-vdW-DF2": 8.0, "RPBE": null, "ωB97M-V": 7.9}, "spread_in_decades": 1.0}]}]}, "notes": ["The potential also found a route to the products apart with no saddle, whose top it puts at +0.3 eV, so the gas may be able to leave without crossing this one.", "The bond Ga98–F97 is already made at the path's start, so the reagent is chemically bound there, and any barrier to that bond's forming is unknown."], "states": {"about": "All of these are r²SCAN+rVV10's, unless a key names another method. An atom's number is its place in the cell, and a bonded neighbour is any atom within about 1.3 times the sum of the covalent radii, which at a saddle can be a mere contact. Energies count from the surface before the step, with any arriving gas far away. An imaginary wavenumber is from DFT's curvature along a direction that the optimiser's model gave, so its size is a lower limit. A slab's gap and edges are those of the whole thin slab at its k-points, surface states and underside included, so they aren't the material's own. Where a molecule has no bound empty level, its LUMO is a state of its box. The dipole is the whole cell's, and is positive where its positive end is on top.", "in_order": [{"state": "the surface before the step", "is": "a minimum", "lengths_Å": {"F97–Hf55": 1.89}, "bonded_neighbours_Å": {"Hf55": "F97 1.89, F72 2.06, F96 2.09, F70 2.15, F94 2.16, O81 1.96", "F97": "Hf55 1.89"}, "bader_charges_e": {"Hf55": 2.81, "F97": -0.69}, "gap_eV": {"r²SCAN+rVV10": 4.34, "HSE06-D3(BJ)": 5.45}, "band_edges_from_the_vacuum_eV": {"r²SCAN+rVV10": {"highest_filled": -7.09, "lowest_empty": -2.74}, "HSE06-D3(BJ)": {"highest_filled": -7.78, "lowest_empty": -2.34}}, "dipole_e_Å": -0.4}, {"state": "the arriving gas", "is": "a molecule of GaC₆H₁₈N₃", "lengths_Å": {"Ga98–N99": 1.81}, "bonded_neighbours_Å": {"Ga98": "N99 1.81, N108 1.81, N117 1.81", "N99": "C101 1.44, C100 1.44, Ga98 1.81"}, "bader_charges_e": {"Ga98": 1.65, "N99": -1.27}, "homo_lumo_gap_eV": {"r²SCAN+rVV10": 4.29, "HSE06-D3(BJ)": 4.8}}, {"state": "the adsorbed complex", "is": "a minimum off the path, the lowest that was found with the gas whole, which may lie at another site", "energy_eV": -2.51, "lengths_Å": {"Ga98–N99": 1.96, "Ga98–F95": 1.92, "N108–Hf55": 2.36}, "bonded_neighbours_Å": {"Hf55": "F97 1.96, F72 2.07, F96 2.13, F70 2.16, F94 2.18, O81 2.02, N108 2.36", "F95": "Ga98 1.92, Hf79 2.12", "Ga98": "N117 1.84, N108 1.94, N99 1.96, F95 1.92", "N99": "C100 1.48, C101 1.49, Ga98 1.96, Hf74 2.36", "N108": "C109 1.49, C110 1.49, Ga98 1.94, Hf55 2.36"}, "bader_charges_e": {"Hf55": 2.8, "F95": -0.8, "Ga98": 1.77, "N99": -1.23, "N108": -1.24, "sum over the atoms from the gas": 0.22}, "gap_eV": {"r²SCAN+rVV10": 3.13, "HSE06-D3(BJ)": 4.22}, "dipole_e_Å": 0.39, "other_bonds_since_the_reactants": "Hf55–N108, Hf74–N99 and F95–Ga98 formed, and Hf74–F95 parted"}, {"state": "the path's start", "is": "a minimum", "energy_eV": -1.56, "lengths_Å": {"N99–Hf55": 2.39, "Ga98–F97": 2.06, "Ga98–N99": 1.96, "F97–Hf55": 2.02}}, {"state": "the saddle", "is": "a saddle", "energy_eV": -0.64, "lengths_Å": {"N99–Hf55": 2.12, "Ga98–F97": 1.85, "Ga98–N99": 2.91, "F97–Hf55": 2.14}, "angles_deg": {"Ga98–N99–Hf55": 82, "F97–Hf55–N99": 74, "N99–Ga98–F97": 61, "Hf55–F97–Ga98": 114}, "imaginary_wavenumber_per_cm": 81, "bonded_neighbours_Å": {"Hf55": "O81 2.03, F72 2.08, F96 2.11, F70 2.14, F97 2.14, F94 2.18, N99 2.12", "F97": "Ga98 1.85, Hf55 2.14", "Ga98": "N117 1.80, N108 1.83, F97 1.85", "N99": "C101 1.46, C100 1.46, Hf55 2.12"}, "bader_charges_e": {"Hf55": 2.76, "F97": -0.76, "Ga98": 1.77, "N99": -1.24}, "gap_eV": {"r²SCAN+rVV10": 3.4, "HSE06-D3(BJ)": 4.4}, "dipole_e_Å": 0.34, "other_bonds_since_the_reactants": "Hf74–H113 formed"}, {"state": "the path's end", "is": "a minimum", "energy_eV": -1.09, "lengths_Å": {"N99–Hf55": 2.06, "Ga98–F97": 1.89, "Ga98–N99": 4.28, "F97–Hf55": 2.11}, "bonded_neighbours_Å": {"Hf55": "N99 2.06, O81 2.08, F70 2.10, F97 2.11, F72 2.16, F96 2.16, F94 2.20", "F97": "Ga98 1.89, Hf55 2.11", "Ga98": "N117 1.80, N108 1.83, F97 1.89, F95 1.95", "N99": "C100 1.45, C101 1.45, Hf55 2.06"}, "bader_charges_e": {"Hf55": 2.76, "F97": -0.77, "Ga98": 1.86, "N99": -1.23}, "gap_eV": {"r²SCAN+rVV10": 2.95, "HSE06-D3(BJ)": 3.93}, "dipole_e_Å": 0.07, "other_bonds_since_the_reactants": "F95–Ga98 formed, and Hf74–F95 parted"}, {"state": "the surface after the step", "is": "a minimum", "lengths_Å": {"N99–Hf55": 2.01}, "bonded_neighbours_Å": {"Hf55": "O81 1.98, N99 2.01, F72 2.08, F96 2.13, F70 2.15, F94 2.19", "N99": "C101 1.45, C100 1.46, Hf55 2.01"}, "bader_charges_e": {"Hf55": 2.7, "N99": -1.25}, "gap_eV": {"r²SCAN+rVV10": 3.36, "HSE06-D3(BJ)": 4.38}, "band_edges_from_the_vacuum_eV": {"r²SCAN+rVV10": {"highest_filled": -5.42, "lowest_empty": -2.06}, "HSE06-D3(BJ)": {"highest_filled": -6.04, "lowest_empty": -1.67}}, "dipole_e_Å": 0.05}, {"state": "the leaving gas", "is": "a molecule of GaC₄H₁₂N₂F", "lengths_Å": {"Ga98–F97": 1.76}, "bonded_neighbours_Å": {"F97": "Ga98 1.76", "Ga98": "F97 1.76, N108 1.79, N117 1.79"}, "bader_charges_e": {"F97": -0.75, "Ga98": 1.75}, "homo_lumo_gap_eV": {"r²SCAN+rVV10": 4.15, "HSE06-D3(BJ)": 4.95}}]}, "structures": {"about": "Positions in Å of the reacting groups and the atoms that hold them, with the vacuum along +z. The minima and saddles are r²SCAN+rVV10's. The slab is periodic in its plane, so two bonded atoms may be printed a cell apart.", "the path's start": "Hf55 4.62 5.52 16.89; F70 6.73 5.33 16.71; F72 5.13 3.51 16.84; Hf74 4.63 1.62 15.93; O81 3.38 5.26 15.38; F94 3.10 7.06 17.11; F95 2.82 2.60 16.86; F96 5.53 7.16 15.89; F97 3.60 4.85 18.50; Ga98 5.06 5.04 19.93; N99 5.44 6.63 18.84; C100 6.82 7.13 18.84; C101 4.58 7.75 19.31; H102 7.53 6.34 18.61; H103 7.09 7.57 19.81; H104 6.93 7.93 18.09; H105 4.66 8.59 18.62; H106 4.89 8.07 20.31; H107 3.54 7.44 19.35; N108 6.12 3.55 19.71; C109 5.43 2.29 19.75; C110 7.43 3.44 19.12; H111 4.46 2.37 20.23; H112 6.02 1.53 20.28; H113 5.26 1.87 18.73; H114 7.39 3.13 18.06; H115 8.03 2.69 19.66; H116 7.97 4.38 19.16; N117 4.11 5.12 21.47; C118 4.58 4.46 22.67; C119 2.85 5.80 21.66; H120 5.51 3.92 22.47; H121 3.84 3.74 23.05; H122 4.78 5.18 23.48; H123 2.10 5.13 22.10; H124 2.45 6.15 20.70; H125 2.94 6.67 22.33", "the saddle": "Hf55 4.61 5.57 16.89; F70 6.75 5.40 16.79; F72 5.08 3.55 16.93; Hf74 4.64 1.60 15.93; O81 3.36 5.30 15.31; F94 3.16 7.19 17.02; F95 2.80 2.49 16.95; F96 5.54 7.18 15.88; F97 2.85 4.79 17.81; Ga98 3.17 3.61 19.20; N99 4.82 6.00 18.95; C100 6.13 6.29 19.51; C101 3.82 6.71 19.75; H102 6.91 5.69 19.05; H103 6.15 6.09 20.59; H104 6.40 7.35 19.38; H105 4.00 7.80 19.72; H106 3.87 6.41 20.80; H107 2.81 6.54 19.38; N108 4.50 2.47 19.73; C109 4.69 1.25 19.00; C110 5.76 3.03 20.18; H111 3.75 0.82 18.66; H112 5.21 0.51 19.61; H113 5.39 1.38 18.13; H114 6.44 3.30 19.35; H115 6.27 2.29 20.81; H116 5.60 3.92 20.78; N117 1.62 3.72 20.11; C118 1.41 2.97 21.32; C119 0.49 4.53 19.71; H120 2.30 2.39 21.57; H121 0.56 2.27 21.21; H122 1.18 3.63 22.17; H123 -0.40 3.90 19.56; H124 0.69 5.06 18.78; H125 0.23 5.27 20.49", "the path's end": "Hf55 4.60 5.53 17.01; F70 6.61 5.14 16.57; F72 4.87 3.39 17.11; Hf74 4.75 1.57 15.94; O81 3.31 5.24 15.40; F94 3.12 7.16 17.07; F95 2.29 2.71 17.09; F96 5.54 7.13 15.91; F97 3.01 4.91 18.27; Ga98 2.31 3.30 18.95; N99 5.29 6.37 18.76; C100 6.66 6.78 19.00; C101 4.44 7.01 19.75; H102 7.37 6.24 18.37; H103 6.96 6.58 20.04; H104 6.80 7.86 18.83; H105 4.52 8.11 19.69; H106 4.74 6.73 20.77; H107 3.40 6.75 19.61; N108 3.63 2.37 19.83; C109 4.17 1.17 19.27; C110 4.63 3.17 20.51; H111 3.39 0.53 18.85; H112 4.72 0.59 20.02; H113 4.93 1.35 18.46; H114 5.46 3.48 19.84; H115 5.06 2.60 21.34; H116 4.19 4.08 20.92; N117 0.65 3.65 19.54; C118 -0.03 2.70 20.40; C119 -0.24 4.60 18.92; H120 0.68 2.02 20.87; H121 -0.77 2.10 19.85; H122 -0.58 3.23 21.20; H123 -0.98 4.13 18.26; H124 0.32 5.33 18.33; H125 -0.80 5.15 19.69"}, "notes_on_the_results": {"doubts": ["The path's start lies 0.95 eV above the adsorbed complex. No path up to it was converged, so a higher saddle may lie there.", "DFT also converged a saddle 0.85 eV lower, on a proposed path that it didn't follow. That may belong to only a part of the step or lead to a poorer product, or the barrier may be that much lower.", "This path leaves the surface 0.65 eV above its lowest form, so its reaction energy, and any rise to its products, overstate what the exchange has to cost from this start."]}, "run_times": ["search for a molecule's low forms with the learned potential OrbMol-v2, 2 runs (20 to 28 atoms): 96 to 105 s each on 8 vCPUs (AMD EPYC, Intel Xeon).", "search for the step's paths with the learned potential PET-MAD and D3(BJ) (125 atoms): 10,752 s on 16 vCPUs (Intel Xeon).", "r²SCAN+rVV10 relaxation, with the learned potential PET-MAD choosing the steps, 12 runs (97 to 125 atoms): 52 to 316 s each on 16 vCPUs (AMD EPYC, AMD EPYC 9755, Intel Xeon, Intel Xeon 6975P-C).", "r²SCAN+rVV10 single point, with a search for lower electronic states, 15 runs (97 to 125 atoms): 106 to 370 s each on 16 vCPUs (AMD EPYC, AMD EPYC 9755, Intel Xeon).", "r²SCAN+rVV10 relaxation of a molecule in the DFT code, with the learned potential PET-MAD choosing the steps (28 atoms): 31 s on 16 vCPUs (AMD EPYC).", "r²SCAN+rVV10 single point of a molecule in the DFT code, with a search for lower electronic states, 3 runs (20 to 28 atoms): 36 to 55 s each on 16 vCPUs (AMD EPYC, Intel Xeon).", "r²SCAN+rVV10 search for saddles and their ends in the DFT code, with the learned potential PET-MAD choosing the steps (125 atoms): 2,396 s on 16 vCPUs (Intel Xeon).", "r²SCAN+rVV10 relaxation of a molecule in the DFT code, with the learned potential PET-MAD choosing the steps, 2 runs (20 atoms): 36 to 69 s each on 8 vCPUs (AMD EPYC).", "r²SCAN+rVV10 single point of a molecule in the DFT code, with a search for lower electronic states, 2 runs (20 atoms): 37 to 39 s each on 8 vCPUs (AMD EPYC).", "rev-vdW-DF2 single point of a molecule in the DFT code, with a search for lower electronic states, 3 runs (20 to 28 atoms): 24 to 44 s each on 16 vCPUs (AMD EPYC, Intel Xeon).", "RPBE single point of a molecule in the DFT code, with a search for lower electronic states, 3 runs (20 to 28 atoms): 15 to 16 s each on 16 vCPUs (AMD EPYC).", "HSE06-D3(BJ) single point of a molecule in the DFT code, with a search for lower electronic states, 4 runs (20 to 28 atoms): 10 to 15 s each on one H200.", "ωB97M-V single point of a molecule in the DFT code, with a search for lower electronic states, 4 runs (20 to 28 atoms): 15 to 29 s each on one H200.", "rev-vdW-DF2 single point of a molecule in the DFT code, with a search for lower electronic states (20 atoms): 42 s on 8 vCPUs (AMD EPYC).", "RPBE single point of a molecule in the DFT code, with a search for lower electronic states (20 atoms): 23 s on 8 vCPUs (AMD EPYC).", "rev-vdW-DF2 single point, with a search for lower electronic states, 3 runs (97 to 105 atoms): 85 to 140 s each on 16 vCPUs (AMD EPYC, AMD EPYC 9755).", "RPBE single point, with a search for lower electronic states, 3 runs (97 to 105 atoms): 62 to 128 s each on 16 vCPUs (AMD EPYC, AMD EPYC 9755).", "HSE06-D3(BJ) single point, with a search for lower electronic states, 3 runs (97 to 105 atoms): 20 to 21 s each on one H100.", "ωB97M-V single point, with a search for lower electronic states, 3 runs (97 to 105 atoms): 49 to 58 s each on one H100.", "rev-vdW-DF2 single points on 4 structures in the DFT code, with a search for lower electronic states (125 atoms): 248 s on 16 vCPUs (AMD EPYC).", "RPBE single points on 4 structures in the DFT code, with a search for lower electronic states (125 atoms): 290 s on 16 vCPUs (Intel Xeon).", "HSE06-D3(BJ) single points on 4 structures in the DFT code, with a search for lower electronic states (125 atoms): 76 s on one H200.", "ωB97M-V single points on 4 structures in the DFT code, with a search for lower electronic states (125 atoms): 177 s on one H200.", "r²SCAN+rVV10 force constants by finite differences in the DFT code, 6 runs (28 to 125 atoms): 639 to 1,273 s each on 16 vCPUs (AMD EPYC, Intel Xeon).", "r²SCAN+rVV10 force constants by finite differences in the DFT code (20 atoms): 179 s on 8 vCPUs (AMD EPYC).", "search for bound states with the learned potential PET-MAD and D3(BJ) (125 atoms): 516 s on 16 vCPUs (AMD EPYC).", "search for low forms with the learned potential PET-MAD and D3(BJ), 2 runs (92 to 105 atoms): 1,158 to 3,118 s each on 16 vCPUs (AMD EPYC, Intel Xeon).", "search for low forms with the learned potential PET-MAD and D3(BJ), 2 runs (92 to 97 atoms): 1,340 to 1,864 s each on 32 vCPUs (AMD EPYC, Intel Xeon).", "r²SCAN+rVV10 relaxation of a molecule in the DFT code, with the learned potential OrbMol-v2 choosing the steps, 2 runs (20 to 28 atoms): 26 to 39 s each on 16 vCPUs (AMD EPYC)."]}